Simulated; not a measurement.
{"formula": "SbSeI", "space_group": "Pnma", "property": "Seebeck coefficient against doping and temperature", "of": {"carriers": "holes"}, "method": {"name": "Boltzmann equation at a constant relaxation time, on r²SCAN's bands with spin–orbit coupling and without rVV10", "program": "The DFT code and BoltzTraP2 26.3.1", "known_error": "In our only tests with gaps over 1 eV in r²SCAN, on three oxides and TiCoSb, whose gaps reach 2.2 eV, it fell short of all 14 measured coefficients, typically by a third. Our checks add no k-points between the lines that a note describes, so a value can occasionally be off by several times what they show, above all where many bands cross near an edge, as in a supercell."}, "notes": ["Each mass is that of one parabolic band with as many holes and the same conductivity or Seebeck coefficient.", "The values without an axis are for grains of all orientations side by side.", "While one sign of carrier conducts, the coefficient depends on how the relaxation time changes with energy, and not on its length. The second set of values has scattering in proportion to the density of states, which in doped crystals missed measurements by more, nearly always falling short, and sometimes had the wrong sign.", "Doping only moves the Fermi level in the static crystal's bands, which is crude at 10²¹ per cm³. Phonon drag and polarons are left out, and whether the crystal can be so doped or so heated isn't calculated.", "The remaining notes are on the crystal's structure and ground state.", "The gap in r²SCAN+rVV10 is typically 20 to 30% too narrow, by our tests.", "With spin–orbit coupling a gap in r²SCAN+rVV10 is usually too narrow, so it needn't be nearer the real one than the gap without."], "caution": "Some of these results are doubtful; see the notes after them.", "values": {"net_doping_per_cm3": [1e+18, 1e+19, 1e+20, 1e+21], "seebeck_coefficient_microvolt_per_K": {"300 K": [689, 490, 294, 107], "600 K": [752, 554, 356, 160], "900 K": [779, 591, 393, 197]}, "seebeck_coefficient_with_scattering_by_density_of_states_microvolt_per_K": {"300 K": [634, 437, 248, 92], "600 K": [729, 530, 334, 147], "900 K": [712, 572, 375, 181]}, "seebeck_coefficient_by_axis_microvolt_per_K": {"a": {"300 K": [680, 481, 282, 85], "600 K": [731, 533, 334, 137], "900 K": [766, 572, 374, 179]}, "b": {"300 K": [708, 510, 313, 125], "600 K": [769, 571, 372, 175], "900 K": [787, 601, 403, 204]}, "c": {"300 K": [672, 474, 279, 94], "600 K": [739, 541, 343, 149], "900 K": [775, 585, 387, 194]}}, "conductivity_over_relaxation_time_1e18_per_ohm_m_s": {"300 K": [0.018, 0.18, 1.8, 15], "600 K": [0.014, 0.14, 1.4, 13], "900 K": [0.012, 0.12, 1.2, 11]}, "conductivity_over_relaxation_time_by_axis_1e18_per_ohm_m_s": {"a": {"300 K": [0.013, 0.13, 1.2, 9.5], "600 K": [0.0086, 0.086, 0.85, 7.1], "900 K": [0.0067, 0.066, 0.65, 5.8]}, "b": {"300 K": [0.022, 0.22, 2.2, 21], "600 K": [0.021, 0.2, 2.0, 20], "900 K": [0.019, 0.18, 1.8, 18]}, "c": {"300 K": [0.019, 0.19, 1.9, 14], "600 K": [0.013, 0.13, 1.3, 11], "900 K": [0.011, 0.11, 1.1, 9.7]}}, "undoped_seebeck_coefficient_microvolt_per_K": {"900 K": -492}, "undoped_seebeck_coefficient_with_scattering_by_density_of_states_microvolt_per_K": {"900 K": -796}, "undoped_seebeck_coefficient_by_axis_microvolt_per_K": {"a": {"900 K": null}, "b": {"900 K": -570}, "c": {"900 K": -423}}, "undoped_conductivity_over_relaxation_time_1e18_per_ohm_m_s": {"900 K": 0.0021}, "undoped_conductivity_over_relaxation_time_by_axis_1e18_per_ohm_m_s": {"a": {"900 K": 0.00067}, "b": {"900 K": 0.0039}, "c": {"900 K": 0.0016}}, "undoped_carriers_of_each_sign_per_cm3": {"900 K": 3.7e+16}, "fermi_level_below_the_valence_band_top_eV": {"300 K": [-0.14, -0.08, -0.02, 0.06], "600 K": [-0.34, -0.22, -0.1, 0.04], "900 K": [-0.56, -0.38, -0.2, 0.0]}, "conductivity_mass_in_electron_masses": {"300 K": [1.6, 1.6, 1.6, 1.9], "600 K": [2.0, 2.0, 2.0, 2.2], "900 K": [2.3, 2.4, 2.4, 2.6]}, "seebeck_mass_in_electron_masses": {"300 K": [4.5, 4.5, 4.5, 3.9], "600 K": [3.7, 3.7, 3.7, 3.4], "900 K": [3.3, 3.3, 3.3, 3.1]}, "highest_power_factor_over_relaxation_time_1e10_W_per_m_K2_s": {"300 K": 21, "600 K": 33, "900 K": 43}, "doping_at_that_power_factor_per_cm3": {"300 K": 4e+20, "600 K": 8e+20, "900 K": 1e+21}, "seebeck_coefficient_at_that_power_factor_microvolt_per_K": {"300 K": 176, "600 K": 182, "900 K": 197}, "gap_of_these_bands_eV": 1.49}, "structure": {"cell": {"a": 8.833, "b": 4.14, "c": 10.506}, "sites": [["Sb", "4c", 0.1151, 0.25, 0.1293], ["Se", "4c", 0.3355, 0.25, 0.4539], ["I", "4c", 0.0158, 0.25, 0.6744]], "relaxed_in": "r²SCAN+rVV10", "starting_structure": "a measured one from the Crystallography Open Database"}, "ground_state": {"method": "r²SCAN+rVV10", "program": "dft", "energy_above_hull_meV_per_atom": 0, "magnetic_order": "none"}, "notes_on_the_results": {"notes": ["The undoped crystal's own electrons and holes change the coefficient by 10 μV/K or more up to 10¹⁸ per cm³ at 900 K, and the second set's often at heavier doping and lower temperature too. Those values hang on the gap, and on giving electrons and holes the same relaxation time. r²SCAN usually makes a gap too narrow. HSE06 gives these bands a gap of 1.81 eV.", "The bands have a gap of 1.49 eV, against a gap of 1.65 eV without spin–orbit coupling.", "Within 0.3 eV of their top, the valence bands have maxima at a point near k = (0, 0, 0.44) (2 valleys), at a point near k = (0.5, 0.14, 0) (2 valleys, 0.01 eV lower), at a point near k = (0, 0.2, 0) (2 valleys, 0.02 eV lower), at the zone-boundary point k = (0.5, 0, 0) (one valley, 0.07 eV lower) and further off at other points. Here k is in the reciprocal axes of the conventional cell. Valleys with a barrier of under 15 meV between them count as one. Where two bands cross, the interpolation can make the crossing look like a valley.", "The sums count the calculated bands' states within 1.2 eV of the band edges, with BoltzTraP2's limit on the Fermi function's argument (fd._FD_XMAX) set to 60. For the second set, our script finds the mean squared velocity at each energy in bins of 0.005 meV, on up to eight randomly shifted k-meshes.", "BoltzTraP2 interpolated the bands from 940 k-points that symmetry leaves distinct, and misses further points near the edges by about 1 meV. The crystal's lattice planes lie up to 10.5 Å apart, so each k-point near a band edge was put on a line of 12 across the zone, at right angles to those planes. As a check, the sums were repeated with lines of half as many, and with a Fourier series that is smoother from one line to the next, each time with other random shifts. That changes the given tables of Seebeck coefficients and conductivities by 3% or less, with a coefficient's size taken as at least 86 μV/K and at most 500. Any that it changes by over 5%, or doesn't give, is null, as is an axis's coefficient wherever its conductivity is. So is any mass or power factor that rests on one, or itself changes by over 10%, or whose best doping isn't settled.", "The undoped values hang on the gap, and the coefficient above all on the assumption that electrons and holes have the same relaxation time. At 900 K they hold only for a perfect crystal, since a real one's defects can outnumber so few carriers. At 300 and 600 K so few carriers cross the gap that they aren't given.", "The highest power factor is sought among the dopings of 10¹⁷ to 10²¹ per cm³ that give the coefficient the carriers' own sign, and leave the Fermi level within 0.5 eV of the gap. At 900 K it is still rising at one of those limits."]}, "run_times": {"this_property": ["r²SCAN single point, 2 runs (12 atoms): 7 s (36 k-points) and 10 s (108 k-points) on 4 vCPUs (AMD EPYC).", "r²SCAN single point with band energies, 2 runs (12 atoms, 36 k-points): 11 s (bands at 68 k-points) and 27 s (bands at 49 k-points) on 16 vCPUs.", "r²SCAN single point with band energies, 2 runs (12 atoms, 36 k-points): 9 s (bands at 17 k-points) and 10 s (bands at 31 k-points) on 4 vCPUs (AMD EPYC).", "r²SCAN+SOC single point with band energies, 5 runs (12 atoms, 36 k-points): from 42 s (bands at 28 k-points) to 2.9 min (bands at 138 k-points) on 16 vCPUs (Intel Xeon), summing to 8.3 min.", "r²SCAN+SOC single point with band energies, 3 runs (12 atoms, 36 k-points): from 1.9 min (bands at 186 k-points) to 2.3 min (bands at 185 k-points) on 16 vCPUs (Intel Xeon), summing to 6.1 min.", "BoltzTraP2, band interpolation and Boltzmann transport, 3 runs (12 atoms, 16 bands): from 17 s to 37 s (both of those: 940 irreducible k-points) on 4 vCPUs, summing to 78 s.", "BoltzTraP2, band interpolation and search for valleys (12 atoms, 16 bands, 390 irreducible k-points): 6 s on 4 vCPUs (Intel Xeon).", "Together these used 4.2 vCPU-hours."]}}